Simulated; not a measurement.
{"material": "monolayer MoSi₂N₄ on Mg(10-10)", "family": "contacts to monolayer semiconductors", "design": {"channel": "MoSi2N4", "contact": "Mg", "face": "(10-10)"}, "system": "monolayer MoSi₂N₄ on Mg(10-10)", "channel": "MoSi₂N₄", "contact": "Mg", "contact_structure": "hcp", "contact_face": "(10-10)", "method": "One unstrained sheet on a slab of the contact, relaxed in r²SCAN+rVV10 by our DFT code, with 0.1 eV of Gaussian smearing, from a structure that the learned potential PET-MAD had chosen and relaxed. The free sheet's HSE06 band edges, with spin–orbit shifts from r²SCAN in VASP, are placed by the electrostatic potential at the sheet's innermost atoms. The values are the cells' weighted mean.", "check_against_measurements": {"summary": "Against published spectra of 18 monolayers on clean conductors (such as those of Bruix et al.), hole barriers were 0.20 eV off (root mean square, and 0.64 at worst), and the change from one channel to another 0.13 eV off, while three monolayer transistors' electron barriers (Xing et al. and Liu et al.) were 0.16 to 0.63 eV under the calculated ones. The change from one contact to another is much less sure: in those spectra it was 0.23 eV off, no better than predicting no change (0.20), and in devices, mostly of thicker flakes that were calculated as one sheet, it was 0.34 eV off against 0.42, a gain that rests on one laboratory's series, with only 5 of 14 large calculated changes measured at half their size or more. One more measured contact gave no result, as its relaxation didn't settle. A later comparison, with one spectrum each of MoSSe, WSSe, PtTe₂, phosphorene, arsenene and PbI₂ (such as that of Sakano et al.), was worse: their hole barriers were 0.38 eV off (0.73 for phosphorene), and a change of channel 0.41 eV, against 0.73 for predicting none. Beyond those, only the dichalcogenides of Mo and W, PtSe₂, InSe and GaSe were compared. The other properties, the metallic compounds and most of the other contacts weren't.", "properties": {"electron barrier": {"bar": "missed, with an error of 0.23 eV in a change of contact in spectra, against 0.20 for predicting no change, though it met the bar in devices and, over all the spectra, for a change of channel", "least_change_taken_as_resolved": "0.45 eV"}, "hole barrier": {"bar": "missed, with an error of 0.23 eV in a change of contact in spectra, against 0.20 for predicting no change, though it met the bar in devices and, over all the spectra, for a change of channel", "least_change_taken_as_resolved": "0.45 eV"}}, "failed": {"a barrier's change between two contacts, against spectra": "an error in a change of 0.23 eV, against a bar of 0.40 and 0.20 for predicting no change, though it beat that against devices"}}, "limits": "This is an ideal, clean and static contact to an undoped sheet, unlike a metal that is evaporated straight onto one. The free sheet's edges are moved rigidly, which leaves out the contact's screening of the gap and the mixing of their states. Barriers read from transistors can be far lower. Only pure Fe, Co and Ni have spin, and no charge density wave is looked for, though a contact's free top layer can relax into one. The sheet can shift one thin slab's work function by up to about 0.3 eV.", "definitions": "The electron barrier is the sheet's conduction edge less the Fermi level, and the hole barrier the Fermi level less its valence edge. The spacing is between the two facing planes of atoms. The work of separation parts the two without letting either relax.", "free_sheet": {"structure": "MoSi₂N₄ type (α₁)", "lattice_A": [2.889, 2.889], "ionisation_energy_eV": 5.873, "electron_affinity_eV": 3.496}, "values": {"electron_barrier_eV": 0.058, "hole_barrier_eV": 2.319, "work_function_of_slab_underside_eV": 3.679, "vacuum_level_change_on_adding_sheet_eV": -0.131, "rigid_work_of_separation_J_per_m2": 0.243, "spacing_between_outer_planes_A": 3.392}, "cells": [{"contact_thickness": "8 planes", "contact_strains": [0.0405, -0.0283], "area_A2": 115.67, "weight": 0.5, "values": {"electron_barrier_eV": 0.068, "hole_barrier_eV": 2.309, "work_function_of_slab_underside_eV": 3.724, "vacuum_level_change_on_adding_sheet_eV": -0.164, "rigid_work_of_separation_J_per_m2": 0.237, "spacing_between_outer_planes_A": 3.421}, "largest_force_eV_per_A": 0.027, "structure_from_learned_potential": {"cell_A": [[0.0, 5.004, 0.0], [-23.114, 0.0, 0.0], [0.0, 0.0, 32.488]], "symbols": ["Mo", "N", "Si", "N", "N", "Si", "N", "Mo", "N", "Si", "N", "N", "Si", "N", "Mo", "N", "Si", "N", "N", "Si", "N", "Mo", "N", "Si", "N", "N", "Si", "N", "Mo", "N", "Si", "N", "N", "Si", "N", "Mo", "N", "Si", "N", "N", "Si", "N", "Mo", "N", "Si", "N", "N", "Si", "N", "Mo", "N", "Si", "N", "N", "Si", "N", "Mo", "N", "Si", "N", "N", "Si", "N", "Mo", "N", "Si", "N", "N", "Si", "N", "Mo", "N", "Si", "N", "N", "Si", "N", "Mo", "N", "Si", "N", "N", "Si", "N", "Mo", "N", "Si", "N", "N", "Si", "N", "Mo", "N", "Si", "N", "N", "Si", "N", "Mo", "N", "Si", "N", "N", "Si", "N", "Mo", "N", "Si", "N", "N", "Si", "N", "Mg", "Mg", "Mg", "Mg", "Mg", "Mg", "Mg", "Mg", "Mg", "Mg", "Mg", "Mg", "Mg", "Mg", "Mg", "Mg", "Mg", "Mg", "Mg", "Mg", "Mg", "Mg", "Mg", "Mg", "Mg", "Mg", "Mg", "Mg", "Mg", "Mg", "Mg", "Mg", "Mg", "Mg", "Mg", "Mg", "Mg", "Mg", "Mg", "Mg", "Mg", "Mg", "Mg", "Mg", "Mg", "Mg", "Mg", "Mg", "Mg", "Mg", "Mg", "Mg", "Mg", "Mg", "Mg", "Mg"], "positions_A": [[-29.088, 4.214, 21.951], [-29.103, 5.884, 23.206], [-29.104, 5.884, 24.942], [-27.661, 5.055, 25.466], [-29.069, 5.873, 20.676], [-29.039, 5.888, 18.982], [-27.592, 5.044, 18.433], [-30.532, 6.712, 21.918], [-30.548, 8.38, 23.181], [-30.549, 8.38, 24.918], [-29.109, 7.552, 25.447], [-30.517, 8.394, 20.652], [-30.497, 8.373, 18.954], [-29.047, 7.547, 18.443], [-26.201, 4.217, 21.992], [-26.208, 5.89, 23.248], [-26.208, 5.89, 24.982], [-24.758, 5.06, 25.488], [-26.194, 5.882, 20.73], [-26.178, 5.89, 19.039], [-24.754, 5.045, 18.477], [-27.645, 6.719, 21.973], [-27.657, 8.387, 23.231], [-27.657, 8.389, 24.966], [-26.21, 7.561, 25.483], [-27.634, 8.395, 20.704], [-27.617, 8.379, 19.001], [-26.181, 7.544, 18.489], [-23.313, 4.217, 21.992], [-23.308, 5.89, 23.248], [-23.308, 5.89, 24.982], [-21.854, 5.056, 25.468], [-23.32, 5.882, 20.731], [-23.331, 5.89, 19.04], [-21.917, 5.044, 18.434], [-24.757, 6.722, 21.998], [-24.758, 8.39, 23.254], [-24.758, 8.393, 24.988], [-23.305, 7.561, 25.484], [-24.757, 8.394, 20.73], [-24.754, 8.382, 19.025], [-23.328, 7.544, 18.49], [-20.426, 4.214, 21.953], [-20.413, 5.885, 23.207], [-20.412, 5.884, 24.944], [-18.96, 5.046, 25.421], [-20.445, 5.873, 20.677], [-20.47, 5.889, 18.983], [-19.043, 5.043, 18.359], [-21.869, 6.72, 21.974], [-21.859, 8.387, 23.232], [-21.859, 8.389, 24.967], [-20.406, 7.553, 25.448], [-21.88, 8.395, 20.705], [-21.892, 8.379, 19.002], [-20.463, 7.547, 18.444], [-17.538, 4.208, 21.902], [-17.526, 5.878, 23.155], [-17.523, 5.876, 24.893], [-16.077, 5.037, 25.377], [-17.558, 5.862, 20.615], [-17.577, 5.885, 18.92], [-16.131, 5.043, 18.304], [-18.982, 6.712, 21.92], [-18.968, 8.38, 23.182], [-18.966, 8.381, 24.919], [-17.517, 7.543, 25.4], [-18.998, 8.394, 20.654], [-19.012, 8.373, 18.956], [-17.572, 7.55, 18.394], [-14.646, 4.204, 21.868], [-14.642, 5.873, 23.12], [-14.641, 5.871, 24.86], [-13.2, 5.034, 25.36], [-14.655, 5.856, 20.579], [-14.66, 5.882, 18.883], [-13.198, 5.043, 18.286], [-16.093, 6.705, 21.872], [-16.083, 8.373, 23.137], [-16.081, 8.374, 24.875], [-14.638, 7.536, 25.368], [-16.103, 8.39, 20.608], [-16.111, 8.37, 18.911], [-14.659, 7.55, 18.361], [-11.754, 4.204, 21.868], [-11.759, 5.873, 23.12], [-11.76, 5.871, 24.859], [-10.324, 5.037, 25.376], [-11.746, 5.856, 20.578], [-11.735, 5.882, 18.883], [-10.264, 5.043, 18.303], [-13.2, 6.703, 21.853], [-13.201, 8.371, 23.119], [-13.201, 8.371, 24.857], [-11.762, 7.536, 25.368], [-13.2, 8.388, 20.59], [-13.198, 8.368, 18.892], [-11.737, 7.55, 18.36], [-8.862, 4.208, 21.9], [-8.876, 5.877, 23.154], [-8.878, 5.876, 24.892], [-7.441, 5.045, 25.419], [-8.843, 5.862, 20.614], [-8.818, 5.884, 18.919], [-7.352, 5.043, 18.357], [-10.307, 6.705, 21.871], [-10.318, 8.373, 23.136], [-10.32, 8.373, 24.874], [-8.883, 7.542, 25.399], [-10.298, 8.39, 20.607], [-10.284, 8.37, 18.91], [-8.823, 7.549, 18.393], [0.115, -0.017, 15.888], [-3.41, -0.018, 15.882], [-6.78, -0.004, 15.929], [-10.016, 0.01, 15.906], [-13.204, 0.017, 15.892], [-16.392, 0.01, 15.909], [-19.628, -0.003, 15.933], [-21.353, 2.495, 15.071], [-1.648, 2.495, 15.069], [-5.058, 2.495, 15.07], [-8.36, 2.505, 15.084], [-11.598, 2.512, 15.083], [-14.813, 2.512, 15.083], [-18.051, 2.505, 15.084], [-21.463, 0.0, 13.195], [-1.651, 0.0, 13.195], [-4.953, 0.0, 13.195], [-8.255, 0.0, 13.195], [-11.557, 0.0, 13.195], [-14.859, 0.0, 13.195], [-18.161, 0.0, 13.195], [-19.812, 2.502, 12.378], [0.0, 2.502, 12.378], [-3.302, 2.502, 12.378], [-6.604, 2.502, 12.378], [-9.906, 2.502, 12.378], [-13.208, 2.502, 12.378], [-16.51, 2.502, 12.378], [-19.812, 0.0, 10.436], [0.0, 0.0, 10.436], [-3.302, 0.0, 10.436], [-6.604, 0.0, 10.436], [-9.906, 0.0, 10.436], [-13.208, 0.0, 10.436], [-16.51, 0.0, 10.436], [-18.161, 2.502, 9.679], [-21.463, 2.502, 9.679], [-1.651, 2.502, 9.679], [-4.953, 2.502, 9.679], [-8.255, 2.502, 9.679], [-11.557, 2.502, 9.679], [-14.859, 2.502, 9.679], [-18.161, 0.0, 7.705], [-21.463, 0.0, 7.705], [-1.651, 0.0, 7.705], [-4.953, 0.0, 7.705], [-8.255, 0.0, 7.705], [-11.557, 0.0, 7.705], [-14.859, 0.0, 7.705], [-16.51, 2.502, 7.0], [-19.812, 2.502, 7.0], [0.0, 2.502, 7.0], [-3.302, 2.502, 7.0], [-6.604, 2.502, 7.0], [-9.906, 2.502, 7.0], [-13.208, 2.502, 7.0]]}, "structure_after_dft": {"cell_A": [[0.0, 5.004, 0.0], [-23.114, 0.0, 0.0], [0.0, 0.0, 32.488]], "symbols": ["Mo", "N", "Si", "N", "N", "Si", "N", "Mo", "N", "Si", "N", "N", "Si", "N", "Mo", "N", "Si", "N", "N", "Si", "N", "Mo", "N", "Si", "N", "N", "Si", "N", "Mo", "N", "Si", "N", "N", "Si", "N", "Mo", "N", "Si", "N", "N", "Si", "N", "Mo", "N", "Si", "N", "N", "Si", "N", "Mo", "N", "Si", "N", "N", "Si", "N", "Mo", "N", "Si", "N", "N", "Si", "N", "Mo", "N", "Si", "N", "N", "Si", "N", "Mo", "N", "Si", "N", "N", "Si", "N", "Mo", "N", "Si", "N", "N", "Si", "N", "Mo", "N", "Si", "N", "N", "Si", "N", "Mo", "N", "Si", "N", "N", "Si", "N", "Mo", "N", "Si", "N", "N", "Si", "N", "Mo", "N", "Si", "N", "N", "Si", "N", "Mg", "Mg", "Mg", "Mg", "Mg", "Mg", "Mg", "Mg", "Mg", "Mg", "Mg", "Mg", "Mg", "Mg", "Mg", "Mg", "Mg", "Mg", "Mg", "Mg", "Mg", "Mg", "Mg", "Mg", "Mg", "Mg", "Mg", "Mg", "Mg", "Mg", "Mg", "Mg", "Mg", "Mg", "Mg", "Mg", "Mg", "Mg", "Mg", "Mg", "Mg", "Mg", "Mg", "Mg", "Mg", "Mg", "Mg", "Mg", "Mg", "Mg", "Mg", "Mg", "Mg", "Mg", "Mg", "Mg"], "positions_A": [[-29.085, 4.219, 22.171], [-29.09, 5.888, 23.413], [-29.09, 5.888, 25.147], [-27.646, 5.055, 25.65], [-29.08, 5.886, 20.926], [-29.076, 5.889, 19.196], [-27.631, 5.052, 18.699], [-30.53, 6.721, 22.162], [-30.534, 8.388, 23.407], [-30.534, 8.389, 25.141], [-29.091, 7.556, 25.644], [-30.525, 8.39, 20.918], [-30.522, 8.387, 19.187], [-29.076, 7.555, 18.7], [-26.196, 4.22, 22.182], [-26.198, 5.889, 23.425], [-26.198, 5.889, 25.159], [-24.752, 5.056, 25.656], [-26.194, 5.887, 20.938], [-26.192, 5.889, 19.208], [-24.75, 5.052, 18.707], [-27.641, 6.722, 22.177], [-27.644, 8.39, 23.421], [-27.644, 8.39, 25.154], [-26.199, 7.558, 25.655], [-27.637, 8.39, 20.933], [-27.635, 8.388, 19.201], [-26.192, 7.554, 18.71], [-23.307, 4.22, 22.182], [-23.306, 5.889, 23.426], [-23.306, 5.889, 25.16], [-21.858, 5.055, 25.651], [-23.309, 5.887, 20.939], [-23.31, 5.889, 19.209], [-21.87, 5.052, 18.703], [-24.752, 6.722, 22.183], [-24.752, 8.39, 23.427], [-24.752, 8.391, 25.161], [-23.305, 7.558, 25.656], [-24.751, 8.391, 20.939], [-24.751, 8.388, 19.207], [-23.31, 7.554, 18.711], [-20.418, 4.219, 22.173], [-20.414, 5.888, 23.415], [-20.414, 5.888, 25.149], [-18.967, 5.053, 25.638], [-20.422, 5.886, 20.929], [-20.427, 5.889, 19.199], [-18.986, 5.052, 18.685], [-21.863, 6.722, 22.178], [-21.86, 8.39, 23.422], [-21.86, 8.391, 25.156], [-20.412, 7.556, 25.646], [-21.866, 8.39, 20.935], [-21.867, 8.388, 19.202], [-20.426, 7.554, 18.702], [-17.529, 4.218, 22.158], [-17.525, 5.887, 23.4], [-17.525, 5.886, 25.135], [-16.079, 5.051, 25.625], [-17.534, 5.885, 20.911], [-17.538, 5.888, 19.18], [-16.093, 5.053, 18.667], [-18.973, 6.721, 22.164], [-18.969, 8.388, 23.409], [-18.969, 8.389, 25.143], [-17.523, 7.554, 25.632], [-18.978, 8.39, 20.921], [-18.981, 8.387, 19.189], [-17.538, 7.556, 18.687], [-14.639, 4.217, 22.146], [-14.637, 5.886, 23.389], [-14.638, 5.885, 25.124], [-13.194, 5.05, 25.619], [-14.641, 5.884, 20.898], [-14.643, 5.889, 19.167], [-13.195, 5.054, 18.656], [-16.084, 6.72, 22.149], [-16.081, 8.387, 23.395], [-16.081, 8.387, 25.129], [-14.637, 7.552, 25.622], [-16.087, 8.39, 20.906], [-16.09, 8.386, 19.174], [-14.643, 7.556, 18.675], [-11.75, 4.217, 22.146], [-11.752, 5.886, 23.388], [-11.751, 5.885, 25.123], [-10.309, 5.05, 25.624], [-11.748, 5.884, 20.897], [-11.746, 5.889, 19.166], [-10.296, 5.053, 18.665], [-13.194, 6.72, 22.142], [-13.194, 8.386, 23.388], [-13.194, 8.386, 25.123], [-11.752, 7.552, 25.621], [-13.195, 8.39, 20.898], [-13.195, 8.387, 19.166], [-11.746, 7.556, 18.674], [-8.86, 4.218, 22.156], [-8.864, 5.887, 23.398], [-8.864, 5.886, 25.133], [-7.422, 5.052, 25.636], [-8.855, 5.885, 20.909], [-8.851, 5.889, 19.178], [-7.402, 5.052, 18.682], [-10.305, 6.72, 22.148], [-10.308, 8.387, 23.393], [-10.308, 8.387, 25.128], [-8.866, 7.553, 25.63], [-10.302, 8.39, 20.904], [-10.299, 8.387, 19.173], [-8.851, 7.556, 18.685], [0.003, -0.007, 15.238], [-3.316, -0.006, 15.246], [-6.63, -0.002, 15.254], [-9.924, 0.001, 15.281], [-13.208, 0.002, 15.317], [-16.493, 0.001, 15.278], [-19.789, -0.002, 15.253], [-21.45, 2.499, 14.621], [-1.656, 2.498, 14.619], [-4.969, 2.499, 14.621], [-8.275, 2.502, 14.622], [-11.568, 2.504, 14.626], [-14.848, 2.503, 14.626], [-18.143, 2.502, 14.622], [-21.463, 0.0, 12.57], [-1.651, 0.0, 12.57], [-4.953, 0.0, 12.57], [-8.255, 0.0, 12.57], [-11.557, 0.0, 12.57], [-14.859, 0.0, 12.57], [-18.161, 0.0, 12.57], [-19.812, 2.502, 11.911], [0.0, 2.502, 11.911], [-3.302, 2.502, 11.911], [-6.604, 2.502, 11.911], [-9.906, 2.502, 11.911], [-13.208, 2.502, 11.911], [-16.51, 2.502, 11.911], [-19.812, 0.0, 9.879], [0.0, 0.0, 9.879], [-3.302, 0.0, 9.879], [-6.604, 0.0, 9.879], [-9.906, 0.0, 9.879], [-13.208, 0.0, 9.879], [-16.51, 0.0, 9.879], [-18.161, 2.502, 9.222], [-21.463, 2.502, 9.222], [-1.651, 2.502, 9.222], [-4.953, 2.502, 9.222], [-8.255, 2.502, 9.222], [-11.557, 2.502, 9.222], [-14.859, 2.502, 9.222], [-18.161, 0.0, 7.172], [-21.463, 0.0, 7.172], [-1.651, 0.0, 7.172], [-4.953, 0.0, 7.172], [-8.255, 0.0, 7.172], [-11.557, 0.0, 7.172], [-14.859, 0.0, 7.172], [-16.51, 2.502, 6.528], [-19.812, 2.502, 6.528], [0.0, 2.502, 6.528], [-3.302, 2.502, 6.528], [-6.604, 2.502, 6.528], [-9.906, 2.502, 6.528], [-13.208, 2.502, 6.528]]}}, {"contact_thickness": "10 planes", "contact_strains": [0.0405, -0.0283], "area_A2": 115.67, "weight": 0.5, "values": {"electron_barrier_eV": 0.048, "hole_barrier_eV": 2.329, "work_function_of_slab_underside_eV": 3.633, "vacuum_level_change_on_adding_sheet_eV": -0.099, "rigid_work_of_separation_J_per_m2": 0.248, "spacing_between_outer_planes_A": 3.363}, "largest_force_eV_per_A": 0.028, "structure_from_learned_potential": {"cell_A": [[0.0, 5.004, 0.0], [-23.114, 0.0, 0.0], [0.0, 0.0, 35.195]], "symbols": ["Mo", "N", "Si", "N", "N", "Si", "N", "Mo", "N", "Si", "N", "N", "Si", "N", "Mo", "N", "Si", "N", "N", "Si", "N", "Mo", "N", "Si", "N", "N", "Si", "N", "Mo", "N", "Si", "N", "N", "Si", "N", "Mo", "N", "Si", "N", "N", "Si", "N", "Mo", "N", "Si", "N", "N", "Si", "N", "Mo", "N", "Si", "N", "N", "Si", "N", "Mo", "N", "Si", "N", "N", "Si", "N", "Mo", "N", "Si", "N", "N", "Si", "N", "Mo", "N", "Si", "N", "N", "Si", "N", "Mo", "N", "Si", "N", "N", "Si", "N", "Mo", "N", "Si", "N", "N", "Si", "N", "Mo", "N", "Si", "N", "N", "Si", "N", "Mo", "N", "Si", "N", "N", "Si", "N", "Mo", "N", "Si", "N", "N", "Si", "N", "Mg", "Mg", "Mg", "Mg", "Mg", "Mg", "Mg", "Mg", "Mg", "Mg", "Mg", "Mg", "Mg", "Mg", "Mg", "Mg", "Mg", "Mg", "Mg", "Mg", "Mg", "Mg", "Mg", "Mg", "Mg", "Mg", "Mg", "Mg", "Mg", "Mg", "Mg", "Mg", "Mg", "Mg", "Mg", "Mg", "Mg", "Mg", "Mg", "Mg", "Mg", "Mg", "Mg", "Mg", "Mg", "Mg", "Mg", "Mg", "Mg", "Mg", "Mg", "Mg", "Mg", "Mg", "Mg", "Mg", "Mg", "Mg", "Mg", "Mg", "Mg", "Mg", "Mg", "Mg", "Mg", "Mg", "Mg", "Mg", "Mg", "Mg"], "positions_A": [[-32.772, 4.208, 24.697], [-32.781, 5.88, 25.952], [-32.781, 5.879, 27.686], [-31.33, 5.049, 28.195], [-32.763, 5.874, 23.435], [-32.745, 5.884, 21.745], [-31.32, 5.038, 21.184], [-34.216, 6.71, 24.675], [-34.229, 8.377, 25.934], [-34.23, 8.378, 27.669], [-32.783, 7.55, 28.188], [-34.204, 8.387, 23.406], [-34.185, 8.372, 21.704], [-32.749, 7.537, 21.195], [-29.884, 4.209, 24.702], [-29.88, 5.881, 25.958], [-29.88, 5.88, 27.691], [-28.425, 5.046, 28.177], [-29.89, 5.875, 23.441], [-29.899, 5.884, 21.751], [-28.485, 5.038, 21.146], [-31.328, 6.714, 24.705], [-31.33, 8.381, 25.961], [-31.33, 8.382, 27.695], [-29.877, 7.551, 28.193], [-31.327, 8.386, 23.437], [-31.323, 8.376, 21.733], [-29.896, 7.537, 21.2], [-26.997, 4.206, 24.663], [-26.984, 5.877, 25.918], [-26.982, 5.874, 27.654], [-25.529, 5.036, 28.13], [-27.016, 5.866, 23.388], [-27.04, 5.882, 21.695], [-25.616, 5.037, 21.069], [-28.44, 6.712, 24.685], [-28.43, 8.378, 25.942], [-28.43, 8.379, 27.678], [-26.976, 7.543, 28.158], [-28.45, 8.387, 23.416], [-28.462, 8.373, 21.713], [-27.034, 7.541, 21.155], [-24.109, 4.2, 24.609], [-24.095, 5.87, 25.862], [-24.093, 5.866, 27.6], [-22.646, 5.028, 28.082], [-24.13, 5.856, 23.323], [-24.15, 5.879, 21.629], [-22.707, 5.037, 21.009], [-25.553, 6.705, 24.63], [-25.538, 8.372, 25.892], [-25.536, 8.372, 27.628], [-24.086, 7.533, 28.107], [-25.569, 8.387, 23.363], [-25.584, 8.367, 21.664], [-24.145, 7.544, 21.102], [-21.217, 4.196, 24.571], [-21.212, 5.865, 25.823], [-21.211, 5.861, 27.562], [-19.77, 5.024, 28.06], [-21.228, 5.85, 23.282], [-21.234, 5.876, 21.586], [-19.773, 5.038, 20.986], [-22.664, 6.698, 24.577], [-22.653, 8.365, 25.842], [-22.651, 8.364, 27.58], [-21.207, 7.526, 28.07], [-22.675, 8.383, 23.313], [-22.685, 8.364, 21.616], [-21.233, 7.544, 21.063], [-18.325, 4.195, 24.566], [-18.33, 5.864, 25.818], [-18.331, 5.86, 27.558], [-16.895, 5.026, 28.074], [-18.319, 5.849, 23.277], [-18.309, 5.876, 21.582], [-16.837, 5.037, 21.001], [-19.771, 6.694, 24.554], [-19.771, 8.362, 25.819], [-19.771, 8.361, 27.557], [-18.332, 7.526, 28.066], [-19.773, 8.38, 23.29], [-19.771, 8.362, 21.592], [-18.31, 7.544, 21.059], [-15.433, 4.199, 24.598], [-15.447, 5.868, 25.851], [-15.45, 5.865, 27.59], [-14.013, 5.034, 28.118], [-15.414, 5.854, 23.312], [-15.39, 5.878, 21.617], [-13.921, 5.037, 21.055], [-16.878, 6.697, 24.569], [-16.889, 8.364, 25.834], [-16.891, 8.363, 27.572], [-15.455, 7.531, 28.096], [-16.869, 8.382, 23.304], [-16.855, 8.363, 21.607], [-15.394, 7.544, 21.091], [-12.544, 4.205, 24.652], [-12.561, 5.875, 25.906], [-12.562, 5.872, 27.643], [-11.12, 5.044, 28.169], [-12.524, 5.864, 23.374], [-12.494, 5.882, 21.681], [-11.044, 5.038, 21.132], [-13.988, 6.703, 24.617], [-14.005, 8.37, 25.88], [-14.007, 8.37, 27.617], [-12.568, 7.541, 28.147], [-13.973, 8.386, 23.351], [-13.953, 8.367, 21.653], [-12.501, 7.541, 21.143], [0.126, 0.007, 18.62], [-3.117, -0.006, 18.641], [-6.502, -0.021, 18.594], [-10.027, -0.019, 18.606], [-13.38, -0.004, 18.635], [-16.61, 0.01, 18.611], [-19.797, 0.016, 18.6], [-21.409, 2.511, 17.784], [-1.538, 2.502, 17.784], [-4.848, 2.493, 17.771], [-8.263, 2.493, 17.77], [-11.66, 2.494, 17.771], [-14.959, 2.505, 17.784], [-18.194, 2.512, 17.784], [-21.463, 0.0, 15.908], [-1.651, 0.0, 15.908], [-4.953, 0.0, 15.908], [-8.255, 0.0, 15.908], [-11.557, 0.0, 15.908], [-14.859, 0.0, 15.908], [-18.161, 0.0, 15.908], [-19.812, 2.502, 15.075], [0.0, 2.502, 15.075], [-3.302, 2.502, 15.075], [-6.604, 2.502, 15.075], [-9.906, 2.502, 15.075], [-13.208, 2.502, 15.075], [-16.51, 2.502, 15.075], [-19.812, 0.0, 13.153], [0.0, 0.0, 13.153], [-3.302, 0.0, 13.153], [-6.604, 0.0, 13.153], [-9.906, 0.0, 13.153], [-13.208, 0.0, 13.153], [-16.51, 0.0, 13.153], [-18.161, 2.502, 12.379], [-21.463, 2.502, 12.379], [-1.651, 2.502, 12.379], [-4.953, 2.502, 12.379], [-8.255, 2.502, 12.379], [-11.557, 2.502, 12.379], [-14.859, 2.502, 12.379], [-18.161, 0.0, 10.427], [-21.463, 0.0, 10.427], [-1.651, 0.0, 10.427], [-4.953, 0.0, 10.427], [-8.255, 0.0, 10.427], [-11.557, 0.0, 10.427], [-14.859, 0.0, 10.427], [-16.51, 2.502, 9.68], [-19.812, 2.502, 9.68], [0.0, 2.502, 9.68], [-3.302, 2.502, 9.68], [-6.604, 2.502, 9.68], [-9.906, 2.502, 9.68], [-13.208, 2.502, 9.68], [-16.51, 0.0, 7.702], [-19.812, 0.0, 7.702], [0.0, 0.0, 7.702], [-3.302, 0.0, 7.702], [-6.604, 0.0, 7.702], [-9.906, 0.0, 7.702], [-13.208, 0.0, 7.702], [-14.859, 2.502, 7.0], [-18.161, 2.502, 7.0], [-21.463, 2.502, 7.0], [-1.651, 2.502, 7.0], [-4.953, 2.502, 7.0], [-8.255, 2.502, 7.0], [-11.557, 2.502, 7.0]]}, "structure_after_dft": {"cell_A": [[0.0, 5.004, 0.0], [-23.114, 0.0, 0.0], [0.0, 0.0, 35.195]], "symbols": ["Mo", "N", "Si", "N", "N", "Si", "N", "Mo", "N", "Si", "N", "N", "Si", "N", "Mo", "N", "Si", "N", "N", "Si", "N", "Mo", "N", "Si", "N", "N", "Si", "N", "Mo", "N", "Si", "N", "N", "Si", "N", "Mo", "N", "Si", "N", "N", "Si", "N", "Mo", "N", "Si", "N", "N", "Si", "N", "Mo", "N", "Si", "N", "N", "Si", "N", "Mo", "N", "Si", "N", "N", "Si", "N", "Mo", "N", "Si", "N", "N", "Si", "N", "Mo", "N", "Si", "N", "N", "Si", "N", "Mo", "N", "Si", "N", "N", "Si", "N", "Mo", "N", "Si", "N", "N", "Si", "N", "Mo", "N", "Si", "N", "N", "Si", "N", "Mo", "N", "Si", "N", "N", "Si", "N", "Mo", "N", "Si", "N", "N", "Si", "N", "Mg", "Mg", "Mg", "Mg", "Mg", "Mg", "Mg", "Mg", "Mg", "Mg", "Mg", "Mg", "Mg", "Mg", "Mg", "Mg", "Mg", "Mg", "Mg", "Mg", "Mg", "Mg", "Mg", "Mg", "Mg", "Mg", "Mg", "Mg", "Mg", "Mg", "Mg", "Mg", "Mg", "Mg", "Mg", "Mg", "Mg", "Mg", "Mg", "Mg", "Mg", "Mg", "Mg", "Mg", "Mg", "Mg", "Mg", "Mg", "Mg", "Mg", "Mg", "Mg", "Mg", "Mg", "Mg", "Mg", "Mg", "Mg", "Mg", "Mg", "Mg", "Mg", "Mg", "Mg", "Mg", "Mg", "Mg", "Mg", "Mg", "Mg"], "positions_A": [[-32.767, 4.216, 24.898], [-32.769, 5.885, 26.141], [-32.769, 5.885, 27.875], [-31.323, 5.052, 28.373], [-32.765, 5.883, 23.654], [-32.762, 5.886, 21.925], [-31.321, 5.048, 21.423], [-34.212, 6.718, 24.893], [-34.215, 8.386, 26.137], [-34.215, 8.387, 27.871], [-32.77, 7.554, 28.371], [-34.208, 8.387, 23.649], [-34.205, 8.384, 21.918], [-32.763, 7.55, 21.427], [-29.878, 4.216, 24.9], [-29.877, 5.885, 26.142], [-29.877, 5.885, 27.876], [-28.43, 5.051, 28.369], [-29.88, 5.883, 23.656], [-29.881, 5.886, 21.927], [-28.442, 5.048, 21.418], [-31.323, 6.719, 24.9], [-31.323, 8.386, 26.144], [-31.323, 8.387, 27.878], [-29.876, 7.554, 28.372], [-31.322, 8.387, 23.656], [-31.322, 8.384, 21.925], [-29.881, 7.55, 21.428], [-26.989, 4.215, 24.89], [-26.985, 5.884, 26.133], [-26.985, 5.884, 27.867], [-25.538, 5.049, 28.356], [-26.994, 5.882, 23.646], [-26.998, 5.885, 21.916], [-25.558, 5.049, 21.4], [-28.434, 6.718, 24.896], [-28.431, 8.386, 26.139], [-28.431, 8.387, 27.873], [-26.983, 7.552, 28.364], [-28.437, 8.387, 23.652], [-28.439, 8.384, 21.92], [-26.998, 7.551, 21.419], [-24.1, 4.214, 24.875], [-24.096, 5.883, 26.118], [-24.096, 5.882, 27.852], [-22.65, 5.047, 28.342], [-24.105, 5.88, 23.629], [-24.111, 5.885, 21.899], [-22.666, 5.049, 21.382], [-25.545, 6.717, 24.882], [-25.54, 8.384, 26.126], [-25.54, 8.385, 27.86], [-24.094, 7.55, 28.35], [-25.549, 8.386, 23.638], [-25.553, 8.384, 21.907], [-24.11, 7.552, 21.404], [-21.21, 4.213, 24.864], [-21.208, 5.882, 26.106], [-21.208, 5.881, 27.84], [-19.765, 5.045, 28.335], [-21.213, 5.879, 23.615], [-21.215, 5.885, 21.885], [-19.767, 5.05, 21.37], [-22.655, 6.716, 24.866], [-22.652, 8.383, 26.112], [-22.652, 8.383, 27.846], [-21.207, 7.548, 28.338], [-22.659, 8.387, 23.623], [-22.662, 8.382, 21.893], [-21.215, 7.553, 21.393], [-18.321, 4.213, 24.862], [-18.322, 5.882, 26.104], [-18.322, 5.88, 27.839], [-16.88, 5.046, 28.34], [-18.319, 5.879, 23.613], [-18.318, 5.885, 21.883], [-16.867, 5.049, 21.377], [-19.766, 6.716, 24.859], [-19.765, 8.382, 26.104], [-19.765, 8.382, 27.839], [-18.323, 7.548, 28.337], [-19.766, 8.387, 23.616], [-19.766, 8.383, 21.885], [-18.318, 7.553, 21.392], [-15.431, 4.214, 24.872], [-15.435, 5.883, 26.114], [-15.435, 5.882, 27.849], [-13.993, 5.049, 28.353], [-15.426, 5.88, 23.625], [-15.421, 5.885, 21.895], [-13.972, 5.049, 21.395], [-16.876, 6.716, 24.864], [-16.879, 8.383, 26.109], [-16.879, 8.383, 27.844], [-15.437, 7.549, 28.346], [-16.873, 8.387, 23.621], [-16.87, 8.382, 21.89], [-15.422, 7.552, 21.401], [-12.542, 4.215, 24.887], [-12.546, 5.884, 26.13], [-12.546, 5.884, 27.864], [-11.102, 5.051, 28.366], [-12.537, 5.882, 23.642], [-12.532, 5.885, 21.913], [-11.087, 5.048, 21.415], [-13.986, 6.717, 24.878], [-13.991, 8.384, 26.123], [-13.991, 8.385, 27.857], [-12.548, 7.552, 28.361], [-13.982, 8.386, 23.635], [-13.978, 8.383, 21.904], [-12.532, 7.551, 21.416], [0.024, -0.0, 18.051], [-3.274, -0.005, 18.027], [-6.594, -0.009, 18.017], [-9.917, -0.009, 18.014], [-13.237, -0.004, 18.034], [-16.53, 0.001, 18.06], [-19.809, 0.002, 18.085], [-21.449, 2.503, 17.39], [-1.627, 2.5, 17.387], [-4.936, 2.497, 17.386], [-8.255, 2.495, 17.386], [-11.576, 2.497, 17.386], [-14.881, 2.501, 17.388], [-18.17, 2.503, 17.39], [-21.463, 0.0, 15.353], [-1.651, 0.0, 15.353], [-4.953, 0.0, 15.353], [-8.255, 0.0, 15.353], [-11.557, 0.0, 15.353], [-14.859, 0.0, 15.353], [-18.161, 0.0, 15.353], [-19.812, 2.502, 14.67], [0.0, 2.502, 14.67], [-3.302, 2.502, 14.67], [-6.604, 2.502, 14.67], [-9.906, 2.502, 14.67], [-13.208, 2.502, 14.67], [-16.51, 2.502, 14.67], [-19.812, 0.0, 12.668], [0.0, 0.0, 12.668], [-3.302, 0.0, 12.668], [-6.604, 0.0, 12.668], [-9.906, 0.0, 12.668], [-13.208, 0.0, 12.668], [-16.51, 0.0, 12.668], [-18.161, 2.502, 11.995], [-21.463, 2.502, 11.995], [-1.651, 2.502, 11.995], [-4.953, 2.502, 11.995], [-8.255, 2.502, 11.995], [-11.557, 2.502, 11.995], [-14.859, 2.502, 11.995], [-18.161, 0.0, 9.991], [-21.463, 0.0, 9.991], [-1.651, 0.0, 9.991], [-4.953, 0.0, 9.991], [-8.255, 0.0, 9.991], [-11.557, 0.0, 9.991], [-14.859, 0.0, 9.991], [-16.51, 2.502, 9.318], [-19.812, 2.502, 9.318], [0.0, 2.502, 9.318], [-3.302, 2.502, 9.318], [-6.604, 2.502, 9.318], [-9.906, 2.502, 9.318], [-13.208, 2.502, 9.318], [-16.51, 0.0, 7.279], [-19.812, 0.0, 7.279], [0.0, 0.0, 7.279], [-3.302, 0.0, 7.279], [-6.604, 0.0, 7.279], [-9.906, 0.0, 7.279], [-13.208, 0.0, 7.279], [-14.859, 2.502, 6.636], [-18.161, 2.502, 6.636], [-21.463, 2.502, 6.636], [-1.651, 2.502, 6.636], [-4.953, 2.502, 6.636], [-8.255, 2.502, 6.636], [-11.557, 2.502, 6.636]]}}], "notes_on_the_results": {"notes": ["in the slab's own method the sheet's conduction edge lies at −0.01 eV from the Fermi level, so with 0.1 eV of smearing electrons enter that band and hold the Fermi level there; the electron barrier uses HSE06's edge with its spin–orbit shift, which lies at +0.07 eV from that one"]}, "run_times": ["starting structure from the learned potential PET-MAD, 2 runs (168 to 182 atoms): 147 to 190 s each on 16 vCPUs (AMD EPYC).", "r²SCAN+rVV10 relaxation in our DFT code, 2 runs (168 to 182 atoms): 890 to 2,617 s each on 60 vCPUs (AMD EPYC, Intel Xeon).", "r²SCAN+rVV10 single point in our DFT code, 2 runs (168 to 182 atoms): 194 to 653 s each on 60 vCPUs (AMD EPYC, Intel Xeon).", "r²SCAN+rVV10 single points on the whole and its two parts in our DFT code, 2 runs (168 to 182 atoms): 295 to 335 s each on 60 vCPUs (AMD EPYC)."]}